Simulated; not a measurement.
{"formula": "CoMn2Fe3(PO4)6", "space_group": "P1", "property": "magnetic ground state among collinear orders", "method": {"name": "r²SCAN+U (U = 2.3 eV on Co, 1.7 eV on Mn and 2.5 eV on Fe)", "program": "dft", "known_error": "On oxides and halides with a U in our tests, it told rightly whether a magnet has a net moment or is an antiferromagnet in 158 of 184, missed measured ordered moments by 0.3 μB on average, and gave an order to 10 of 11 that really have none. Its competing phases and elements may have used any of our builds. Put on one zero, their energies agreed within 0.13 meV per atom in nine of ten, but about one magnetic run in fifty ended in another state."}, "notes": ["The moments are spins alone, and a site's is that within a sphere whose radius is about 0.4 of its atom's shortest bond.", "A label such as Mn2 counts that element's sites, in the structure's order.", "In our tests on oxides, the gap in r²SCAN with a U missed measured ones by 0.5 eV on average, and was about as often too wide as too narrow.", "With a U, an order of the d orbitals can distort a crystal far more than it really does."], "caution": "Some of these results are doubtful; see the notes after them.", "values": {"magnetic_order": "ferrimagnetic", "kind_of_order_is_decided_in_this_method": false, "net_moment_μB_per_formula_unit": 1.0, "magnetisation_T": 0.027, "site_moments_μB": {"Co": -2.99, "Mn2": -3.52, "Mn1": 3.54, "Fe1": -3.95, "Fe3": 3.96, "Fe2": 3.95, "O8": -0.09, "O3": -0.13, "O22": -0.07, "O21": -0.12, "O1": 0.08, "O7": 0.08, "O23": 0.07, "O2": 0.09, "O13": -0.07, "O4": -0.09, "O6": -0.08, "O9": 0.08, "O5": 0.08, "O12": 0.08, "O10": 0.09, "O14": -0.09}, "list_of_orders_from_another_structure_or_filling": [{"order": "the ground state's order (spins opposed in none of the Co–Mn pairs at 2.96 Å, all of the Co–Fe pairs at 4.26 Å, all of the Fe–Fe pairs at 4.27 Å and all of the Fe–Mn pairs at 4.96 Å)", "energy_meV_per_magnetic_atom": -5.3}, {"order": "spins opposed in none of the Co–Mn pairs at 2.96 Å, none of the Co–Fe pairs at 4.26 Å, none of the Fe–Fe pairs at 4.27 Å and 2/3 of the Fe–Mn pairs at 4.96 Å", "energy_meV_per_magnetic_atom": -3.4}, {"order": "spins opposed in none of the Co–Mn pairs at 2.96 Å, none of the Co–Fe pairs at 4.26 Å, all of the Fe–Fe pairs at 4.27 Å and 5/9 of the Fe–Mn pairs at 4.96 Å", "energy_meV_per_magnetic_atom": -3.3}, {"order": "Co opposed to Mn and Fe (spins opposed in all of the Co–Mn pairs at 2.96 Å, all of the Co–Fe pairs at 4.26 Å, none of the Fe–Fe pairs at 4.27 Å and none of the Fe–Mn pairs at 4.96 Å)", "energy_meV_per_magnetic_atom": -2.2}, {"order": "parallel spins", "energy_meV_per_magnetic_atom": 0}, {"order": "Co and Mn opposed to Fe (spins opposed in none of the Co–Mn pairs at 2.96 Å, all of the Co–Fe pairs at 4.26 Å, none of the Fe–Fe pairs at 4.27 Å and all of the Fe–Mn pairs at 4.96 Å)", "energy_meV_per_magnetic_atom": 28}, {"order": "Co and Fe opposed to Mn (spins opposed in all of the Co–Mn pairs at 2.96 Å, none of the Co–Fe pairs at 4.26 Å, none of the Fe–Fe pairs at 4.27 Å and all of the Fe–Mn pairs at 4.96 Å)", "energy_meV_per_magnetic_atom": 39}]}, "structure": {"cell": {"a": 8.203, "b": 8.235, "c": 8.558, "alpha": 93.29, "beta": 117.72, "gamma": 117.09}, "sites": [["Co", "1a", 0, 0, 0], ["Mn", "1a", 0.6972, 0.6376, 0.3393], ["Mn", "1a", 0.7005, 0.1385, 0.8406], ["Fe", "1a", 0.399, 0.2781, 0.6806], ["Fe", "1a", 0.4002, 0.7805, 0.181], ["Fe", "1a", 0.9968, 0.497, 0.5004], ["P", "1a", 0.1747, 0.3849, 0.8757], ["P", "1a", 0.2201, 0.8945, 0.8044], ["P", "1a", 0.4878, 0.1981, 0.375], ["P", "1a", 0.4951, 0.6854, 0.5906], ["P", "1a", 0.9034, 0.5933, 0.0907], ["P", "1a", 0.9109, 0.0777, 0.3054], ["O", "1a", 0.0294, 0.7432, 0.6083], ["O", "1a", 0.0537, 0.4568, 0.7346], ["O", "1a", 0.1211, 0.9768, 0.8706], ["O", "1a", 0.1235, 0.0973, 0.4462], ["O", "1a", 0.1297, 0.6335, 0.1638], ["O", "1a", 0.2661, 0.2996, 0.8046], ["O", "1a", 0.2694, 0.6451, 0.5209], ["O", "1a", 0.2758, 0.1803, 0.2355], ["O", "1a", 0.3373, 0.8211, 0.9455], ["O", "1a", 0.3682, 0.5375, 0.0709], ["O", "1a", 0.4026, 0.0521, 0.7825], ["O", "1a", 0.5032, 0.0362, 0.3053], ["O", "1a", 0.5239, 0.5301, 0.6608], ["O", "1a", 0.5352, 0.2033, 0.5724], ["O", "1a", 0.5384, 0.6945, 0.4304], ["O", "1a", 0.6655, 0.889, 0.7487], ["O", "1a", 0.6713, 0.4029, 0.4005], ["O", "1a", 0.7271, 0.8747, 0.2809], ["O", "1a", 0.7341, 0.389, 0.9317], ["O", "1a", 0.8571, 0.5818, 0.2492], ["O", "1a", 0.8652, 0.0688, 0.1074], ["O", "1a", 0.8732, 0.7468, 0.0186], ["O", "1a", 0.8979, 0.2427, 0.3718], ["O", "1a", 0.9971, 0.2299, 0.9037]], "relaxed_in": "r²SCAN+U (U = 2.3 eV on Co, 1.7 eV on Mn and 2.5 eV on Fe)", "starting_structure": "a calculated one from the Materials Project"}, "ground_state": {"method": "r²SCAN+U", "program": "dft", "energy_above_hull_meV_per_atom": 60}, "notes_on_the_results": {"notes": ["By their coarse meshes of k-points, the list's energies can be several meV off.", "The runs in the list of orders had another structure, spin state or filling of the orbitals than the ground state, so their energies don't measure the coupling of its spins.", "The crystal's relaxation began in space group R3 with 36 atoms in the primitive cell, and didn't keep that symmetry.", "Spins are parallel out to 2.99 Å, and opposed in all of the Co–Fe2 pairs at 4.18 Å and in all of the Fe1–Fe3 pairs at 4.18 Å.", "This is the lowest state found from 47 collinear starts. The list's distances and energies, per Co or Mn or Fe atom, are from rougher runs with fewer k-points, on the structure to which parallel spins first relaxed. With the two compared states relaxed and with the full k-points, this state lies 13.9 meV per Co or Mn or Fe atom below parallel spins. The list leaves out further states, from −3.1 up.", "Parallel spins gain 73 meV per Co or Mn or Fe atom by a distortion that changes the crystal's symmetry, to which an opposed order led, and the comparison allows for that.", "The electrons with a U may settle in several states, and this is the lowest that a search found in this cell. The orbitals with a U have less symmetry than the starting structure, and the atoms were free to follow."]}}